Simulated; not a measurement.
{"formula": "Sr2ThZrN4", "space_group": "P2/m", "property": "band gap", "method": {"name": "HSE06, without phonons or spin–orbit coupling, but for the values that name the coupling", "program": "dft", "known_error": "In our tests on 150 semiconductors to which it gave 1 to 4 eV, HSE06 missed the measured gap by 0.3 eV on average, and was up to about 1 eV too narrow in ionic ones."}, "notes": ["The change that spin–orbit coupling makes to the gap is from HSE06 made self-consistent with it.", "In our tests on 16 gaps under 4 eV, HSE06 with the coupling was 0.2 eV narrower than measured on average, and it can be 1 eV narrower in an ionic crystal.", "Coordinates of k are in the reciprocal axes of the conventional cell.", "The remaining notes are on the crystal's structure and ground state.", "The ground state's two gaps alone don't show whether spin–orbit coupling has inverted the bands."], "structure": {"cell": {"a": 6.159, "b": 3.559, "c": 6.326, "beta": 108.79}, "sites": [["Sr", "1a", 0, 0, 0], ["Sr", "1e", 0.5, 0.5, 0], ["Th", "1f", 0, 0.5, 0.5], ["Zr", "1g", 0.5, 0, 0.5], ["N", "2m", 0.2553, 0, 0.7046], ["N", "2n", 0.2763, 0.5, 0.2946]], "relaxed_in": "r²SCAN", "starting_structure": "a calculated one from the Alexandria database"}, "values": {"band_gap_eV": 1.02, "gap_type": "direct", "valence_top_at": "zone-boundary point k = (0.5, 0.5, −0.5)", "conduction_bottom_at": "zone-boundary point k = (0.5, 0.5, −0.5)", "least_direct_gap_eV": 1.02, "band_gap_with_spin_orbit_eV": 0.81, "least_direct_gap_with_spin_orbit_eV": 0.81}, "ground_state": {"method": "r²SCAN", "program": "dft", "energy_above_hull_meV_per_atom": 51, "band_gap_eV": 0.43, "band_gap_with_spin_orbit_eV": 0.25, "magnetic_order": "none"}, "run_times": {"this_property": ["HSE06 single point with band energies, 2 runs (8 atoms, bands at 2 k-points): 24 s (128 k-points) and 26 s (96 k-points) on 16 vCPUs (Intel Xeon).", "HSE06+SOC single point (8 atoms, 96 k-points): 2.9 min on 16 vCPUs (Intel Xeon).", "HSE06+SOC single point with band energies (8 atoms, 96 k-points, bands at 5 k-points): 4.0 min on 16 vCPUs (Intel Xeon).", "Together these used 2.1 vCPU-hours."]}}